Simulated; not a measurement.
{"formula": "TiMn2Pt8", "space_group": "C2/m", "property": "plasma frequency and Fermi velocity", "method": {"name": "r²SCAN", "program": "The DFT code and BoltzTraP2 26.3.1", "known_error": "In our tests on 28 metals, its plasma frequencies missed the measured ones by 13% in the median and were mostly too high, most of all in the magnets Fe and FeSn, at 1.7 and 2.6 times the measured."}, "notes": ["BoltzTraP2 interpolated the bands from 3692 irreducible k-points. The sums over the Fermi surface are at 300 K, without spin–orbit coupling. The plasma frequency is Drude's, unscreened. All electrons are taken to have one mean free path λ, which isn't calculated. Correlations that make electrons heavier are left out.", "These are the figures of the magnetic order that is given, and can change much with that order.", "The remaining notes are on the crystal's structure and ground state.", "r²SCAN can give a metal moments that are too large, or that the real one lacks, and can choose the wrong order."], "values": {"plasma_frequency_eV": 2.17, "rms_fermi_velocity_1e5_m_per_s": 1.94, "resistivity_times_mean_free_path_1e-16_ohm_m2": 23.3, "lowest_plasma_frequency_eV": 2.09, "highest_plasma_frequency_eV": 2.22, "resistivity_times_mean_free_path_along_best_axis_1e-16_ohm_m2": 20.8, "resistivity_times_mean_free_path_along_worst_axis_1e-16_ohm_m2": 27.1}, "structure": {"cell": {"a": 14.03, "b": 3.949, "c": 6.234, "beta": 106.46}, "sites": [["Ti", "2a", 0, 0, 0], ["Mn", "4i", 0.2753, 0, 0.3598], ["Pt", "4i", 0.094, 0, 0.4467], ["Pt", "4i", 0.1811, 0, 0.9187], ["Pt", "4i", 0.3641, 0, 0.8164], ["Pt", "4i", 0.453, 0, 0.2748]], "relaxed_in": "r²SCAN", "starting_structure": "a calculated one from the Alexandria database"}, "ground_state": {"method": "r²SCAN", "program": "dft", "energy_above_hull_meV_per_atom": 90, "magnetic_order": "antiferromagnetic"}, "notes_on_the_results": {"notes": ["The plasma frequency is 2.22 eV along b, 2.20 at 22° from [10−1] and 2.09 at 21° from [101], with a root mean square of 2.17. On their own k-mesh, these sums have 0.72 states per eV and atom at the Fermi level.", "The resistivity times λ is 20.8 × 10⁻¹⁶ Ω m² along b, 22.8 at 10° from c and 27.1 at 10° from the normal to the bc plane, with a harmonic mean of 23.3."]}, "run_times": {"this_property": ["r²SCAN single point with band energies, 30 runs (22 atoms, 300 k-points, spin-polarised): from 92 s (bands at 69 k-points) to 5.0 min (bands at 284 k-points) on 16 vCPUs (Intel Xeon), summing to 97 min.", "BoltzTraP2, band interpolation and Boltzmann transport, 4 runs (22 atoms, 24 bands): from 5 s (69 irreducible k-points) to 12 s (1,326 irreducible k-points) on 4 vCPUs (Intel Xeon), summing to 29 s.", "BoltzTraP2, band interpolation and Boltzmann transport (22 atoms, 24 bands, 3,692 irreducible k-points): 39 s on 32 vCPUs (Intel Xeon).", "Together these used 26 vCPU-hours."]}}